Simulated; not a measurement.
{"formula": "Ca3SiO4Br2", "space_group": "P-1", "property": "elastic stiffness", "method": {"name": "r²SCAN, from the stresses under strains of about 1% with the atoms relaxed, at 0 K", "program": "dft", "known_error": "In our tests of r²SCAN on semiconductors and insulators without moments, the bulk modulus was typically 6% from the measured one (167 crystals), and the shear modulus 4%, mostly too high (57)."}, "notes": ["The constants are the independent ones, in Voigt's notation, with x along a and y in the plane of a and b.", "The first three moduli are a polycrystal's, as Hill's means of Reuss's and Voigt's bounds, and they give the sound speeds and the Debye temperature. The hydrostatic bulk modulus is a single crystal's, in the limit of zero pressure. The minimum conductivity is Cahill's estimate of what vibrations alone would carry in the same solid fully disordered, at high temperature, and isn't the crystal's.", "An elastically stable crystal can still have unstable vibrations.", "The remaining notes are on the crystal's structure and ground state.", "The gap in r²SCAN is typically 20 to 30% too narrow, by our tests."], "caution": "Some of these results are doubtful; see the notes after them.", "values": {"bulk_modulus_GPa": 54.4, "shear_modulus_GPa": 18.2, "young_modulus_GPa": 49.1, "poisson_ratio": 0.35, "elastically_stable": true, "elastic_constants_GPa": {"C11": 127, "C12": 45.2, "C13": 25.9, "C22": 85.4, "C23": 36.0, "C33": 78.1, "C44": 14.5, "C55": 19.3, "C66": 9.9, "C14": -0.3, "C15": -6.3, "C16": 1.0, "C24": -0.1, "C25": 7.3, "C26": 4.9, "C34": 0.0, "C35": 3.7, "C36": 0.4, "C45": 0.0, "C46": -3.3, "C56": 0.2}, "density_g_per_cm3": 3.45, "hydrostatic_bulk_modulus_GPa": 52.8, "bulk_modulus_bounds_GPa": [52.8, 56.0], "shear_modulus_bounds_GPa": [15.5, 20.9], "universal_anisotropy_index": 1.8, "bulk_over_shear_modulus": 2.99, "young_moduli_along_x_y_z_GPa": [95.9, 54.1, 62.1], "linear_compressibilities_along_x_y_z_per_TPa": [3.65, 6.6, 8.71], "longitudinal_sound_speed_km_per_s": 4.77, "transverse_sound_speed_km_per_s": 2.3, "mean_sound_speed_km_per_s": 2.58, "debye_temperature_K": 294, "minimum_lattice_thermal_conductivity_W_per_m_K": 0.76}, "structure": {"cell": {"a": 5.962, "b": 7.598, "c": 8.407, "alpha": 103.02, "beta": 104.9, "gamma": 90.15}, "sites": [["Ca", "2i", 0.1231, 0.26, 0.0298], ["Ca", "2i", 0.3172, 0.9232, 0.7003], ["Ca", "2i", 0.321, 0.4252, 0.6988], ["Si", "2i", 0.3782, 0.746, 0.9876], ["O", "2i", 0.2145, 0.9142, 0.9665], ["O", "2i", 0.2169, 0.566, 0.9684], ["O", "2i", 0.3991, 0.2108, 0.8447], ["O", "2i", 0.4902, 0.7053, 0.8231], ["Br", "2i", 0.2055, 0.6011, 0.3963], ["Br", "2i", 0.2116, 0.0971, 0.3994]], "relaxed_in": "r²SCAN", "starting_structure": "a calculated one from the Materials Cloud three-dimensional crystals database, as copied in the data set Massive Atomic Diversity"}, "ground_state": {"method": "r²SCAN", "program": "dft", "energy_above_hull_meV_per_atom": 17, "magnetic_order": "none"}, "notes_on_the_results": {"notes": ["The crystal is so anisotropic that its polycrystal's shear modulus, and what follows from that, is only a rough guide.", "The remaining notes are on the crystal's structure and ground state.", "The crystal lies 17 meV per atom above another structure of this formula, one built by analogy with a form of Ca₃SiO₄Cl₂, in space group P2_1/c."]}, "run_times": {"this_property": ["r²SCAN relaxation in a fixed cell for the elastic constants, 13 runs (20 atoms, 60 k-points): from 11 s (3 steps) to 32 s (5 steps) on 16 vCPUs (AMD EPYC), summing to 5.1 min."]}}